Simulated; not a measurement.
{"formula": "Sc2Mg5Zr", "space_group": "Amm2", "property": "orbital make-up of the electronic states", "method": {"name": "r²SCAN, with Löwdin's projections of the states", "program": "our DFT code", "known_error": "In our tests on 61 crystals, our DFT code and VASP agreed within 0.05 eV on a centre and 1 point on a share nine times in ten, but another choice of orbitals often changes a share by 10 to 60% of itself, and typically moves a centre by 0.1 eV, or by 0.3 for an early metal's d and 0.7 for a metal's p."}, "notes": ["Our DFT code projects the states on free atoms' orbitals, made orthogonal by Löwdin's method, and our own script averages over energy, so counts and shares are approximate.", "A shell's centre is the mean energy of the middle 80% of its filled states, over all its element's atoms, and its marks are the means around their 10% and 90% points. Its count includes its share of the bonds, so a formally empty shell has one too.", "Energies are from the Fermi level, and states are counted down to −17 eV. A shell may have gaps between its marks, so its centre is a mean and needn't be a level. Weight in a distant band can pull a mark far out, and the centre too.", "Densities of states are of both spins, and are converged to about 5%, except beside narrow peaks and in dips. Those at the Fermi level are averaged over about 0.1 eV, so beside a steep edge they take in its tail.", "The rest of the states lies in shells that aren't named, such as most elements' outer s, or in no orbital, as between the atoms. Most metals' empty p shells aren't projected on, so their neighbours' counts and shares take in part of that weight.", "The d shell of Sc is wide enough to take in part of the neighbours' states, so its weight in the filled states and at the Fermi level can be too high."], "caution": "The crystal's structure or ground state is in some doubt; see the notes after the results.", "structure": {"cell": {"a": 4.94, "b": 7.364, "c": 9.942}, "sites": [["Sc", "2a", 0, 0, 0], ["Sc", "2b", 0.5, 0, 0.2688], ["Mg", "2a", 0, 0, 0.5178], ["Mg", "4d", 0, 0.2427, 0.2582], ["Mg", "4e", 0.5, 0.2467, 0.0122], ["Zr", "2b", 0.5, 0, 0.7573]], "relaxed_in": "r²SCAN", "starting_structure": "a calculated one from the Open Quantum Materials Database"}, "values": {"filled_shells": {"Sc 3d": {"electrons_per_atom": 2.1, "centre_eV": -0.97, "lower_mark_eV": -2.6, "upper_mark_eV": -0.2}, "Zr 4d": {"electrons_per_atom": 3.7, "centre_eV": -1.04, "lower_mark_eV": -2.7, "upper_mark_eV": -0.2}}, "states_at_the_fermi_level_per_eV_per_atom": 0.57, "mean_states_per_eV_per_atom_in_ranges_from_the_fermi_level": {"−1.5 to 0 eV": 0.78, "−0.3 to 0 eV": 0.78, "0 to 0.3 eV": 0.5, "0 to 1.5 eV": 0.76}, "shares_at_the_fermi_level_percent": {"Sc 3d": 45, "Zr 4d": 26, "the rest": 29}, "states_at_the_fermi_level_per_eV_per_atom_of_its_element": {"Sc 3d": 1.01, "Zr 4d": 1.19}}, "ground_state": {"method": "r²SCAN", "program": "our DFT code", "energy_above_hull_meV_per_atom": 47, "magnetic_order": "antiferromagnetic", "kind_of_order_is_decided_in_this_method": false}, "notes_on_the_results": {"notes": ["Within 1.5 eV of the Fermi level the density of states, per eV and atom and averaged over about 0.1 eV, is highest (1.49) at the upper end of that range. Within 1.5 eV of the Fermi level it is lowest (0.47) at the lower end of that range.", "The remaining notes are on the crystal's structure and ground state.", "The magnetic order is undecided, since the lowest states are too close to rank with confidence. DFT often gives a metal weak moments that the real one lacks, so this one's may not be real."]}, "run_times": {"this_property": ["Our DFT code, r²SCAN single point with density of states (16 atoms, 140 k-points, 819-point k-mesh for the density of states, spin-polarised): 4.7 min on 16 vCPUs (Intel Xeon)."]}}